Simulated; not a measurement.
{"series": "Ions by the loss of PMe3 from MCl4(PMe3), in the gas", "what_changes": "the central atom, M", "about": "These values are gathered from the members' own records, and the series may have further members that aren't given here. A pair of members is compared in the methods that have both. The methods disagree on it if two put it in opposite orders, each by more than any stated margin, and it's otherwise too close to tell if one is within that margin. Signs are counted likewise. A percentage is null where the mean size is within the margin. Agreement between methods doesn't show that they're right.", "quantities": [{"quantity": "the threshold at 0 K of dissociative ionisation, in eV", "methods_and_checks": ["A threshold is the least energy that an electron has to bring for the parts at rest, with no barrier or resonance calculated, and a negative one means that the step gives out energy. Single points in PySCF, in a triple-zeta basis with diffuse functions (quadruple zeta for CCSD(T)), on ωB97X-D3(BJ) structures, with a shared spin–orbit shift and, unless the value is vertical, zero-point energy. A member may never have been made. Each ion has the lowest form that any start reached. Other isomers weren't searched for, and may lie lower. The check that follows covers only the members that are marked as within it. On 16 measured thresholds of dissociative ionisation (of halomethanes, three hydrides and three carbonyls), ωB97M-V is off by a mean of 0.25 eV (2.1%), which passes the limit of 3% that was set beforehand, as do its trends."], "members": [{"member": "e⁻ + TiCl4(PMe3) → TiCl4⁺ + PMe3 + 2 e⁻", "ωB97M-V": 12.14, "PBE0-D3(BJ)": 12.1, "r²SCAN-D4": 11.94, "B2GP-PLYP-D3(BJ)": 12.25}, {"member": "e⁻ + ZrCl4(PMe3) → ZrCl4⁺ + PMe3 + 2 e⁻", "ωB97M-V": 12.32, "PBE0-D3(BJ)": 12.22, "r²SCAN-D4": 12.08, "B2GP-PLYP-D3(BJ)": 12.47}, {"member": "e⁻ + HfCl4(PMe3) → HfCl4⁺ + PMe3 + 2 e⁻", "ωB97M-V": 12.46, "PBE0-D3(BJ)": 12.36, "r²SCAN-D4": 12.24, "B2GP-PLYP-D3(BJ)": 12.62}, {"member": "e⁻ + MoCl4(PMe3) → MoCl4⁺ + PMe3 + 2 e⁻", "ωB97M-V": 10.41, "PBE0-D3(BJ)": 10.33, "r²SCAN-D4": 10.0, "B2GP-PLYP-D3(BJ)": 10.21}, {"member": "e⁻ + SiCl4(PMe3) → SiCl4⁺ + PMe3 + 2 e⁻", "ωB97M-V": 11.52, "PBE0-D3(BJ)": 11.53, "r²SCAN-D4": 11.35, "B2GP-PLYP-D3(BJ)": 11.6}, {"member": "e⁻ + GeCl4(PMe3) → GeCl4⁺ + PMe3 + 2 e⁻", "ωB97M-V": 11.69, "PBE0-D3(BJ)": 11.68, "r²SCAN-D4": 11.56, "B2GP-PLYP-D3(BJ)": 11.81}, {"member": "e⁻ + SnCl4(PMe3) → SnCl4⁺ + PMe3 + 2 e⁻", "ωB97M-V": 12.13, "PBE0-D3(BJ)": 12.08, "r²SCAN-D4": 11.99, "B2GP-PLYP-D3(BJ)": 12.25}], "agreement": {"margin": 0.05, "all methods": {"on_each_member's_sign": {"agree": 7, "disagree": 0}, "on_each_pair's_order": {"agree": 20, "disagree": 0, "too_close_to_tell": 1}}, "PBE0-D3(BJ) against ωB97M-V": {"on_each_member's_sign": {"agree": 7, "disagree": 0}, "on_each_pair's_order": {"agree": 20, "disagree": 0, "too_close_to_tell": 1}, "mean_difference": -0.0529, "mean_absolute_difference_as_percent_of_the_mean_size": 0.5, "mean_absolute_difference_in_changes_between_members_as_percent_of_their_mean_size": 6.7}, "r²SCAN-D4 against ωB97M-V": {"on_each_member's_sign": {"agree": 7, "disagree": 0}, "on_each_pair's_order": {"agree": 20, "disagree": 0, "too_close_to_tell": 1}, "mean_difference": -0.216, "mean_absolute_difference_as_percent_of_the_mean_size": 1.8, "mean_absolute_difference_in_changes_between_members_as_percent_of_their_mean_size": 13.3}, "B2GP-PLYP-D3(BJ) against ωB97M-V": {"on_each_member's_sign": {"agree": 7, "disagree": 0}, "on_each_pair's_order": {"agree": 20, "disagree": 0, "too_close_to_tell": 1}, "mean_difference": 0.0771, "mean_absolute_difference_as_percent_of_the_mean_size": 1.1, "mean_absolute_difference_in_changes_between_members_as_percent_of_their_mean_size": 15.0}}}, {"quantity": "the threshold at 0 K of dissociative attachment, with the electron on what remains, in eV", "methods_and_checks": ["A threshold is the least energy that an electron has to bring for the parts at rest, with no barrier or resonance calculated, and a negative one means that the step gives out energy. Single points in PySCF, in a triple-zeta basis with diffuse functions (quadruple zeta for CCSD(T)), on ωB97X-D3(BJ) structures, with a shared spin–orbit shift and, unless the value is vertical, zero-point energy. A member may never have been made. Each ion has the lowest form that any start reached. Other isomers weren't searched for, and may lie lower. Thresholds of attachment aren't checked against measurements."], "members": [{"member": "e⁻ + TiCl4(PMe3) → TiCl4⁻ + PMe3", "note": "ωB97M-V lies 0.40 eV outside the other functionals' range for this value, so the main value is unsure. In smaller compounds of transition metals where it did so, CCSD(T) usually lay towards the others.", "ωB97M-V": -2.28, "PBE0-D3(BJ)": -1.88, "r²SCAN-D4": -1.62, "B2GP-PLYP-D3(BJ)": -1.68}, {"member": "e⁻ + ZrCl4(PMe3) → ZrCl4⁻ + PMe3", "ωB97M-V": -0.67, "PBE0-D3(BJ)": -0.47, "r²SCAN-D4": -0.51, "B2GP-PLYP-D3(BJ)": -0.35}, {"member": "e⁻ + HfCl4(PMe3) → HfCl4⁻ + PMe3", "ωB97M-V": -0.13, "PBE0-D3(BJ)": 0.01, "r²SCAN-D4": -0.08, "B2GP-PLYP-D3(BJ)": 0.13}, {"member": "e⁻ + MoCl4(PMe3) → MoCl4⁻ + PMe3", "note": "ωB97M-V lies 0.33 eV outside the other functionals' range for this value, so the main value is unsure. In smaller compounds of transition metals where it did so, CCSD(T) usually lay towards the others.", "ωB97M-V": -1.49, "PBE0-D3(BJ)": -1.17, "r²SCAN-D4": -1.12, "B2GP-PLYP-D3(BJ)": -1.06}, {"member": "e⁻ + SiCl4(PMe3) → SiCl4⁻ + PMe3", "ωB97M-V": -0.52, "PBE0-D3(BJ)": -0.45, "r²SCAN-D4": -0.61, "B2GP-PLYP-D3(BJ)": -0.41}, {"member": "e⁻ + GeCl4(PMe3) → GeCl4⁻ + PMe3", "ωB97M-V": -1.57, "PBE0-D3(BJ)": -1.45, "r²SCAN-D4": -1.59, "B2GP-PLYP-D3(BJ)": -1.37}, {"member": "e⁻ + SnCl4(PMe3) → SnCl4⁻ + PMe3", "ωB97M-V": -1.57, "PBE0-D3(BJ)": -1.48, "r²SCAN-D4": -1.6, "B2GP-PLYP-D3(BJ)": -1.45}], "agreement": {"margin": 0.05, "all methods": {"on_each_member's_sign": {"agree": 6, "disagree": 1}, "on_each_pair's_order": {"agree": 17, "disagree": 1, "too_close_to_tell": 3}}, "PBE0-D3(BJ) against ωB97M-V": {"on_each_member's_sign": {"agree": 6, "disagree": 0, "too_close_to_tell": 1}, "on_each_pair's_order": {"agree": 19, "disagree": 0, "too_close_to_tell": 2}, "mean_difference": 0.191, "mean_absolute_difference_as_percent_of_the_mean_size": 16.3, "mean_absolute_difference_in_changes_between_members_as_percent_of_their_mean_size": 16.2}, "r²SCAN-D4 against ωB97M-V": {"on_each_member's_sign": {"agree": 7, "disagree": 0}, "on_each_pair's_order": {"agree": 17, "disagree": 1, "too_close_to_tell": 3}, "mean_difference": 0.157, "mean_absolute_difference_as_percent_of_the_mean_size": 16.8, "mean_absolute_difference_in_changes_between_members_as_percent_of_their_mean_size": 34.2}, "B2GP-PLYP-D3(BJ) against ωB97M-V": {"on_each_member's_sign": {"agree": 6, "disagree": 1}, "on_each_pair's_order": {"agree": 19, "disagree": 1, "too_close_to_tell": 1}, "mean_difference": 0.291, "mean_absolute_difference_as_percent_of_the_mean_size": 24.8, "mean_absolute_difference_in_changes_between_members_as_percent_of_their_mean_size": 23.4}}}]}